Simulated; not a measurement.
{"formula": "Cu2GaBSe4", "space_group": "I-4", "property": "Seebeck coefficient against doping and temperature", "of": {"carriers": "electrons"}, "method": {"name": "Boltzmann equation at a constant relaxation time, on HSE06's bands with spin–orbit coupling, as our own script fitted them to its levels and r²SCAN's", "program": "The DFT code and BoltzTraP2 26.3.1"}, "notes": ["BoltzTraP2 interpolated the bands from 258 k-points that symmetry leaves distinct, and misses further points near the edges by about 2 meV.", "Each mass is that of one parabolic band with as many electrons and the same conductivity or Seebeck coefficient.", "The values without an axis are for grains of all orientations side by side.", "While one sign of carrier conducts, the coefficient depends on how the relaxation time changes with energy, and not on its length. The second set of values has scattering in proportion to the density of states, which in doped crystals missed measurements by more, nearly always falling short, and sometimes had the wrong sign.", "Doping only moves the Fermi level in the static crystal's bands, which is crude at 10²¹ per cm³. Phonon drag and polarons are left out, and whether the crystal can be so doped or so heated isn't calculated.", "The remaining notes are on the crystal's structure and ground state.", "r²SCAN puts Cu's and Ag's filled d levels too high, so such a compound's gap is typically 0.6 to 1.1 eV too narrow, and can close."], "caution": "Some of these results are doubtful; see the notes after them.", "structure": {"cell": {"a": 5.434, "c": 10.452}, "sites": [["Cu", "2a", 0, 0, 0], ["Cu", "2c", 0, 0.5, 0.25], ["Ga", "2b", 0, 0, 0.5], ["B", "2d", 0, 0.5, 0.75], ["Se", "8g", 0.2204, 0.2728, 0.8635]], "relaxed_in": "r²SCAN", "starting_structure": "a calculated one, made by putting other elements into a structure from the Materials Project or the Crystallography Open Database and relaxing it with the learned potential PET-OMat"}, "values": {"net_doping_per_cm3": [1e+18, 1e+19, 1e+20, 1e+21], "seebeck_coefficient_microvolt_per_K": {"300 K": [-258, -98, -59, null], "600 K": [-364, -189, -109, null], "900 K": [-462, -278, -159, null]}, "seebeck_coefficient_with_scattering_by_density_of_states_microvolt_per_K": {"300 K": [-207, -58, 18, null], "600 K": [-290, -109, 15, null], "900 K": [-352, -162, -14, null]}, "seebeck_coefficient_by_axis_microvolt_per_K": {"a": {"300 K": [-258, -98, -60, null], "600 K": [-365, -190, -111, null], "900 K": [-464, -281, -163, null]}, "c": {"300 K": [-258, -97, -58, null], "600 K": [-363, -187, -105, null], "900 K": [-457, -273, -152, null]}}, "conductivity_over_relaxation_time_1e18_per_ohm_m_s": {"300 K": [0.17, 1.6, 11, null], "600 K": [0.15, 1.4, 9.8, null], "900 K": [0.12, 1.2, 8.6, null]}, "conductivity_over_relaxation_time_by_axis_1e18_per_ohm_m_s": {"a": {"300 K": [0.17, 1.6, 11, null], "600 K": [0.15, 1.4, 10, null], "900 K": [0.12, 1.2, 8.9, null]}, "c": {"300 K": [0.17, 1.5, 10, null], "600 K": [0.15, 1.4, 9.4, null], "900 K": [0.12, 1.1, 8.1, null]}}, "fermi_level_above_the_conduction_band_bottom_eV": {"300 K": [-0.01, 0.1, 0.31, null], "600 K": [-0.08, 0.06, 0.28, null], "900 K": [-0.19, 0.0, 0.23, null]}, "conductivity_mass_in_electron_masses": {"300 K": [0.17, 0.18, 0.27, null], "600 K": [0.19, 0.2, 0.29, null], "900 K": [0.23, 0.24, 0.33, null]}, "seebeck_mass_in_electron_masses": {"300 K": [0.16, 0.16, 0.43, null], "600 K": [0.18, 0.2, 0.43, null], "900 K": [0.26, 0.29, 0.48, null]}, "highest_power_factor_over_relaxation_time_1e10_W_per_m_K2_s": {"300 K": 4.0, "600 K": 16, "900 K": 34}, "doping_at_that_power_factor_per_cm3": {"300 K": 2e+20, "600 K": 6e+20, "900 K": 8e+20}, "seebeck_coefficient_at_that_power_factor_microvolt_per_K": {"300 K": -50, "600 K": -66, "900 K": -95}, "with_a_coefficient_of_at_least_100_microvolt_per_K": {"highest_power_factor_over_relaxation_time_1e10_W_per_m_K2_s": {"300 K": 1.6, "600 K": 13, "900 K": 33}, "doping_at_that_power_factor_per_cm3": {"300 K": 5e+18, "600 K": 1e+20, "900 K": 6e+20}, "seebeck_coefficient_at_that_power_factor_microvolt_per_K": {"300 K": -133, "600 K": -100, "900 K": -100}}, "gap_of_these_bands_eV": 2.05}, "ground_state": {"method": "r²SCAN", "program": "dft", "energy_above_hull_meV_per_atom": 36, "magnetic_order": "none"}, "notes_on_the_results": {"notes": ["The bands are r²SCAN's, corrected by a fit to HSE06's own levels at 36 k-points. Near the edges the fit misses a point that is left out of it by about 4 meV, on average.", "The bands have a gap of 2.05 eV, against a gap of 1.26 eV in r²SCAN with spin–orbit coupling.", "Within 0.3 eV of their bottom, the conduction bands have minima at Γ (one valley) and at the zone-boundary point k = (0.5, 0.5, 0) (2 valleys, 0.25 eV higher). Here k is in the reciprocal axes of the conventional cell. Valleys with a barrier of under 15 meV between them count as one.", "A null Seebeck coefficient at one doping is where the Fermi level would lie over 0.5 eV beyond the gap, which wasn't calculated.", "The highest power factor is sought among the dopings of 10¹⁷ to 10²¹ per cm³ that give the coefficient the carriers' own sign, and leave the Fermi level within 0.5 eV of the gap. At 600 and 900 K it is still rising at one of those limits. At 300, 600 and 900 K its coefficient is under 100 μV/K in size, so the carriers' own conduction of heat would leave a poor thermoelectric."], "on_the_method": {"known_error": "In our only tests with gaps over 1 eV in r²SCAN, on three oxides and TiCoSb, whose gaps reach 2.2 eV, it fell short of all 14 measured coefficients, typically by a third."}}, "run_times": {"this_property": ["r²SCAN+SOC single point with band energies, 5 runs (8 atoms, 75 k-points): from 14 s (bands at 15 k-points) to 37 s (bands at 114 k-points) on 16 vCPUs (AMD EPYC), summing to 1.9 min.", "r²SCAN+SOC single point with band energies, 2 runs (8 atoms, 75 k-points): 21 s (bands at 6 k-points) and 21 s (bands at 3 k-points) on 4 vCPUs (AMD EPYC).", "Gaussian-process model of a hybrid's correction to the bands, 3 runs: 2 to 3 s each on 4 vCPUs, summing to 7 s.", "HSE06+SOC single point with band energies, 2 runs (8 atoms, 3×3×3 k-mesh, light settings): 2.2 min (bands at 12 k-points) and 3.4 min (bands at 18 k-points) on 16 vCPUs (AMD EPYC).", "BoltzTraP2, band interpolation and Boltzmann transport (8 atoms, 10 bands, 258 irreducible k-points): 16 s on 4 vCPUs (AMD EPYC).", "BoltzTraP2, band interpolation and search for valleys (8 atoms, 10 bands, 258 irreducible k-points): 19 s on 4 vCPUs (AMD EPYC).", "Together these used 2.1 vCPU-hours."]}}